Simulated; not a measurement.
{"formula": "PbGe5Br12", "space_group": "C2/m", "property": "electric field gradients and quadrupole couplings", "method": {"name": "r²SCAN+rVV10", "program": "dft", "known_error": "In our tests on 74 crystals, 83 quadrupole couplings of various elements lay typically 10% from the measured ones, and within 25% four times in five, though small ones can be far off."}, "notes": ["The gradients are for atoms at rest. Vzz is the tensor's principal value of largest size. A coupling is the size of eQVzz/h, for the isotope's tabulated quadrupole moment Q (Stone, IAEA, INDC(NDS)-0833, 2021). A site's number counts its element's sites in the structure's order.", "Spin–orbit coupling is left out, which can move the gradients at and beside Pb. In our tests it moved some heavy elements' by next to nothing, and Bi's in Bi₂Se₃ by over half.", "We haven't compared a gradient at Pb with measurement, so the known error doesn't cover it.", "The remaining notes are on the crystal's structure and ground state.", "Without spin–orbit coupling, the gap in r²SCAN+rVV10 of a halide of Tl or Pb is typically about 10% too narrow."], "structure": {"cell": {"a": 7.019, "b": 12.157, "c": 12.895, "beta": 100.47}, "sites": [["Pb", "2a", 0, 0, 0], ["Ge", "2d", 0, 0.5, 0.5], ["Ge", "4g", 0, 0.3333, 0], ["Ge", "4h", 0, 0.1666, 0.5], ["Br", "4i", 0.1252, 0, 0.3739], ["Br", "4i", 0.3127, 0, 0.868], ["Br", "8j", 0.125, 0.333, 0.3759], ["Br", "8j", 0.2224, 0.1784, 0.1319]], "relaxed_in": "r²SCAN+rVV10", "starting_structure": "a calculated one from the Alexandria database"}, "values": {"sites": {"Pb": {"Vzz_1e21_V_per_m2": 4.63, "asymmetry": 0.0}, "Ge1": {"Vzz_1e21_V_per_m2": 0.87, "asymmetry": 0.23, "isotope": "73Ge", "quadrupole_coupling_size_MHz": 4.1, "highest_NQR_line_MHz": 0.681}, "Ge2": {"Vzz_1e21_V_per_m2": 0.3, "asymmetry": 0.01, "isotope": "73Ge", "quadrupole_coupling_size_MHz": 1.41, "highest_NQR_line_MHz": 0.236}, "Ge3": {"Vzz_1e21_V_per_m2": 0.86, "asymmetry": 0.11, "isotope": "73Ge", "quadrupole_coupling_size_MHz": 4.09, "highest_NQR_line_MHz": 0.68}, "Br1": {"Vzz_1e21_V_per_m2": -0.87, "asymmetry": 0.49, "Vzz_axis": "at 62° to its shortest bond (to Ge)", "isotope": "79Br", "quadrupole_coupling_size_MHz": 6.53, "highest_NQR_line_MHz": 3.39}, "Br2": {"Vzz_1e21_V_per_m2": -4.18, "asymmetry": 0.0, "Vzz_axis": "at 79° to its shortest bond (to Ge)", "isotope": "79Br", "quadrupole_coupling_size_MHz": 31.2, "highest_NQR_line_MHz": 15.6}, "Br3": {"Vzz_1e21_V_per_m2": -1.84, "asymmetry": 0.23, "Vzz_axis": "at 55° to its shortest bond (to Ge)", "isotope": "79Br", "quadrupole_coupling_size_MHz": 13.7, "highest_NQR_line_MHz": 6.93}, "Br4": {"Vzz_1e21_V_per_m2": -4.2, "asymmetry": 0.02, "Vzz_axis": "at 79° to its shortest bond (to Ge)", "isotope": "79Br", "quadrupole_coupling_size_MHz": 31.4, "highest_NQR_line_MHz": 15.7}}}, "ground_state": {"method": "r²SCAN+rVV10", "program": "dft", "energy_above_hull_meV_per_atom": 25, "magnetic_order": "none"}, "notes_on_the_results": {"notes": ["By Löwdin's projections, Br2's p orbital along the axis of Vzz holds 1.79 electrons, and the two across it 1.75 each on average; Br3's p orbital along the axis of Vzz holds 1.77 electrons, and the two across it 1.74 each on average; Br4's p orbital along the axis of Vzz holds 1.79 electrons, and the two across it 1.75 each on average. These counts move charge from anions to cations, so they compare only between sites with like neighbours, and to about 0.03 electron. In our tests an imbalance of under 0.2 electron followed the gradient poorly."]}, "run_times": {"this_property": ["r²SCAN+rVV10 single point with electric field gradients (18 atoms, 75 k-points): 10 s on 16 vCPUs (Intel Xeon).", "r²SCAN+rVV10 single point (18 atoms, 75 k-points): 24 s on 16 vCPUs (Intel Xeon).", "Together these used 9.1 vCPU-minutes."]}}